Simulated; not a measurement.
{"formula": "MnGa2SeS3", "space_group": "P1", "property": "magnetic ordering temperature, exchange couplings and magnons", "method": {"name": "r²SCAN fit to collinear orders' energies, with a classical Monte Carlo", "program": "The DFT code and UppASD 6.0.2", "known_error": "On insulators in our tests, it came within a quarter of the measured ordering temperature for 8 of 17, and was mostly too high."}, "notes": ["The couplings are from the energies of collinear orders, with the relaxed crystal held. 26 runs were made, in cells of up to 28 atoms. The k-meshes have 16 to 36 points.", "The magnons are from linear spin-wave theory without anisotropy.", "The Curie–Weiss temperature is much rougher than an ordering temperature, and can have the wrong sign where couplings compete.", "A coupling's neighbours are the number of such pairs that an atom of its first site has, on average.", "With the same couplings, quantum spins S would have mean-field and Curie–Weiss temperatures (S + 1)/S times as large as these classical ones.", "For Cr, Mn, Fe and Ni, r²SCAN's couplings are about 1.2 to 2.2 times too strong (judging by Alaei et al., arXiv:2504.15764). Classical spins order too low, which partly hides that in the temperature.", "The remaining notes are on the crystal's structure and ground state.", "r²SCAN can choose the wrong magnetic order, or give one to a crystal that really has none."], "caution": "Some of these results are doubtful; see the notes after them.", "values": {"neel_temperature_K": 14, "mean_field_temperature_K": 21, "curie_weiss_temperature_K": -38, "model_keeps_the_order": true, "magnon_bandwidth_meV": 3.1, "fastest_magnon_speed_km_per_s": 2.3, "slowest_magnon_speed_km_per_s": 0.41, "mean_spins_with_what_they_induce_μB": {"Mn": 5.0}, "chief_couplings": [{"pair": "Mn–Mn", "distance_Å": 5.49, "neighbours": 2, "spins": "opposed", "J_meV": -0.47}, {"pair": "Mn–Mn", "distance_Å": 5.56, "neighbours": 2, "spins": "parallel", "J_meV": -0.47}, {"pair": "Mn–Mn", "distance_Å": 6.46, "neighbours": 2, "spins": "parallel", "J_meV": -0.22}, {"pair": "Mn–Mn", "distance_Å": 6.5, "neighbours": 2, "spins": "opposed", "J_meV": -0.53}, {"pair": "Mn–Mn", "distance_Å": 6.54, "neighbours": 4, "spins": "half opposed", "J_meV": -0.38}, {"pair": "Mn–Mn", "distance_Å": 7.77, "neighbours": 2, "spins": "opposed", "J_meV": -1.21}, {"pair": "Mn–Mn", "distance_Å": 7.85, "neighbours": 2, "spins": "opposed", "J_meV": -1.23}]}, "structure": {"cell": {"a": 5.486, "b": 5.558, "c": 6.459, "alpha": 114.55, "beta": 114.6, "gamma": 90.58}, "sites": [["Mn", "1a", 0, 0, 0], ["Ga", "1a", 0.2323, 0.7448, 0.4866], ["Ga", "1a", 0.4854, 0.5056, 0.9913], ["Se", "1a", 0.6044, 0.1344, 0.7164], ["S", "1a", 0.1189, 0.6152, 0.7336], ["S", "1a", 0.3742, 0.3959, 0.2507], ["S", "1a", 0.8583, 0.8654, 0.2509]], "relaxed_in": "r²SCAN", "starting_structure": "a calculated one from the Open Quantum Materials Database"}, "ground_state": {"method": "r²SCAN", "program": "dft", "energy_above_hull_meV_per_atom": 3, "magnetic_order": "antiferromagnetic"}, "notes_on_the_results": {"notes": ["They are fitted to E = −Σ J e·e over pairs of unit vectors, so a positive J favours parallel spins. There are 8 couplings, out to 7.8 Å, which take in those of longer bonds. The fit misses the energies by 0.14 meV per spin, where those energies span 7.8 meV per spin. So large a misfit could hide weak couplings that matter, so the results are rough.", "All of one atom's couplings add up to: Mn +5.52 meV. In such a sum each counts as positive where it favours this order. In the model, parallel spins lie 7.7 meV per spin above this order, with the structure held.", "In the model this order is stable against every small turn, so no spiral, canting or other order lies lower.", "The remaining notes are on the crystal's structure and ground state.", "Without a U, the gap in r²SCAN of a compound with moments on an open d shell can be several times too narrow."]}, "run_times": {"this_property": ["r²SCAN single point, 10 runs (14 atoms, 32 k-points, spin-polarised): 21 to 32 s each on 4 vCPUs (AMD EPYC), summing to 4.4 min.", "r²SCAN single point, 16 runs (spin-polarised): from 9 s (14 atoms, 36 k-points) to 30 s (28 atoms, 3×3×3 k-mesh) on 16 vCPUs (AMD EPYC), summing to 5.0 min.", "UppASD, classical Heisenberg Monte Carlo temperature scan with the model's ground state and spin waves (2 spins and 16 couplings per cell, supercells of some thousands of spins): 21 s on 16 vCPUs (AMD EPYC).", "Together these used 1.7 vCPU-hours."]}}